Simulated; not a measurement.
{"formula": "Y2AuGa", "space_group": "P4/mmm", "property": "relaxed structure and formation energy", "method": {"name": "r²SCAN", "program": "our DFT code", "known_error": "On alloys and other crystals with few anions or none in our tests, it missed measured formation enthalpies by 0.05 eV per atom and volumes by 1.5% on average. Its competing phases and elements may have used any of our builds. Put on one zero, their energies agreed within 0.13 meV per atom in nine of ten, but about one magnetic run in fifty ended in another state."}, "notes": ["A learned potential took the relaxation's first steps, and DFT finished it. No distortion of lower symmetry was looked for, except any that an order of spins or orbitals brings, so the crystal may be unstable against one.", "The values with spin–orbit coupling rest on a further run, with no atom moved. All the others leave it out. In our tests on six compounds, our DFT code and VASP differed by 0.01 eV per atom on average in the coupling's effect on the formation energy.", "The hull is built from a list of measured and predicted phases of these elements, in the same method. Most of those were relaxed by a learned potential and then loosely by DFT, which in a few left the potential's cell as it was.", "In our tests the cohesive energies of 22 transition metals missed by 0.4 eV per atom on average, and a compound carries its elements' errors in proportion.", "The states at the Fermi level are averaged over about 0.1 eV.", "The formation energy is relative to hcp Y (ferromagnetic in r²SCAN, unlike the real metal; the moments lower that metal by about 40 meV per Y atom), fcc Au and α-Ga."], "values": {"formation_energy_eV_per_atom": -0.785, "energy_above_hull_meV_per_atom": 76, "cohesive_energy_eV_per_atom": 4.41, "band_gap_eV": 0.0, "states_at_fermi_level_per_eV_per_atom": 0.48, "unenhanced_sommerfeld_coefficient_mJ_per_K2_per_mol_of_atoms": 1.13, "density_g_per_cm3": 8.02, "volume_Å3_per_atom": 23.01, "magnetic_order": "none", "formation_energy_with_spin_orbit_eV_per_atom": -0.796, "band_gap_with_spin_orbit_eV": 0.0, "states_at_fermi_level_with_spin_orbit_per_eV_per_atom": 0.48, "dimensions_of_bonding": 3, "is_polar": false, "nearest_neighbours_Å": {"Y–Au": 3.1, "Y–Ga": 3.11}, "neighbours": {"Y": "4 Au at 3.10 Å, 4 Ga at 3.11 Å and 6 Y (4 at 3.54, 1 at 3.64 and 1 at 3.68 Å)", "Au": "8 Y at 3.10 Å and 4 Au at 3.54 Å", "Ga": "8 Y at 3.11 Å"}, "shortest_distances_of_other_pairs_Å": {"Ga–Ga": 3.54, "Au–Ga": 3.66}, "lowest_mixture_of_other_formulas": [{"formula": "YAu", "space_group": "Cmcm", "share_of_atoms": 0.5, "formation_energy_eV_per_atom": -0.957, "structure_is_from": "the Materials Project"}, {"formula": "YGa", "space_group": "Cmcm", "share_of_atoms": 0.5, "formation_energy_eV_per_atom": -0.764, "structure_is_from": "the Materials Project"}], "energy_above_that_mixture_meV_per_atom": 76}, "structure": {"cell": {"a": 3.545, "c": 7.324}, "sites": [["Y", "2g", 0, 0, 0.2485], ["Au", "1c", 0.5, 0.5, 0], ["Ga", "1d", 0.5, 0.5, 0.5]], "relaxed_in": "r²SCAN", "before_relaxation": {"source": "a calculated one from the Alexandria database", "space_group": "P4/mmm", "cell": {"a": 3.556, "c": 7.4}, "sites": [["Y", "2g", 0, 0, 0.2479], ["Au", "1c", 0.5, 0.5, 0], ["Ga", "1d", 0.5, 0.5, 0.5]]}}, "notes_on_the_results": {"notes": ["Another structure of this formula, one built by analogy in space group Fm-3m, lies 8 meV per atom above the crystal.", "No lower state came from starting with parallel spins."]}, "run_times": {"relaxation_and_ground_state": ["The learned potential PET-MAD, first guess at the structure, which DFT may not use (4 atoms): 8 s on 4 vCPUs (AMD EPYC).", "Our DFT code, r²SCAN single point, 4 runs (4 atoms): from 7 s to 9 s (both of those: 384 k-points, spin-polarised, light settings) on 4 vCPUs, summing to 32 s.", "Our DFT code, r²SCAN relaxation (4 atoms, 432 k-points, 5 steps): 14 s on 4 vCPUs (Intel Xeon).", "Our DFT code, r²SCAN relaxation (4 atoms, 2,366 k-points, 5 steps): 18 s on 16 vCPUs (Intel Xeon).", "Our DFT code, r²SCAN single point with band energies (4 atoms, 486 k-points, bands at 234 k-points): 11 s on 4 vCPUs (Intel Xeon).", "Our DFT code, r²SCAN single point with density of states (4 atoms, 1,600 k-points): 14 s on 4 vCPUs (Intel Xeon).", "Our DFT code, r²SCAN+SOC single point with density of states (4 atoms, 1,600 k-points): 13 s on 16 vCPUs (Intel Xeon).", "Together these used 14 vCPU-minutes."]}}